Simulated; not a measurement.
{"material": "R-3m Bi₄Se₃(0001) on P4/mmm NbRu(101)", "family": "joints between two conductors", "design": {"substrate": "NbRu", "film": "Bi4Se3", "fit": 1}, "method": "One abrupt interface between two stoichiometric slabs in vacuum, at 0 K, with the film strained to the substrate. Indices are on the axes of each space group's standard setting. Each crystal was relaxed beforehand in r²SCAN+rVV10 in VASP. The learned potential PET-MAD ranked its faces and endings, and with D3 chose the arrangement, and but for magnetic metals and some other magnets set the film's thinning and inner displacements and each slab's far face, which DFT holds as they are. r²SCAN+rVV10 in our DFT code (PAW, 480 eV, dipole correction) relaxed up to 6 Å on each side of the interface, and the same atoms of each slab alone, for up to three pairs of endings. The values are those of the pair with the highest work of separation less the cost of its two cuts, which is the potential's less what the bare slabs gain in DFT.", "check_against_measurements": {"summary": "The works were compared with published values for 30 pairs. The 6 pairs of solid elements, whose values rest on estimated surface energies, were 0.27 J/m² off (root mean square), but the 24 of a metal on a carbide, nitride or boride, mostly measured as liquid drops and then raised by 28% (the median by which the solid metals' calculated surface energies exceed their liquids' measured surface tensions), were 1.3 J/m² too high on average, and their differences hardly beat predicting none (1.15 against 1.26 J/m²). The work functions of 41 faces, nearly all of elements, were 0.31 eV off, and 0.11 eV too low on average. Works between other compounds, and the distance, are unchecked. About a fifth of the library was added after this comparison: most of its magnets, ordered alloys and semimetals, every crystal of over 24 atoms, and those with Pr, Nd or a noble gas.", "properties": {"work of separation": {"bar": "missed, with an error in a change of 1.18 J/m², against a bar of 0.45 and 1.44 for predicting no change", "least_change_taken_as_resolved": "1.45 J/m²"}, "contact potential": {"bar": "missed, with an error in a change of 0.41 eV, against a bar of 0.30 and 0.82 for predicting no change", "least_change_taken_as_resolved": "0.45 eV"}}}, "warnings": ["Nothing tests whether the two crystals would react, or whether this interface could be grown. Other faces, endings or oxygen contents can give very different values."], "caution": "Some of these results are doubtful; see the notes after them.", "substrate": {"formula": "NbRu", "space_group": "P4/mmm", "lattice_lengths_A": [3.039, 3.039, 3.399], "face": "(101)", "cells_in_the_ending": 1, "outer_planes_before_relaxing": "NbRu, NbRu at 2.3 Å", "bare_work_function_eV": 4.49}, "film": {"formula": "Bi4Se3", "space_group": "R-3m", "lattice_lengths_A": [4.275, 4.275, 40.73], "face": "(0001)", "cells_in_the_ending": 1, "outer_planes_before_relaxing": "Se, Bi at 1.5 Å", "note": "The lattice lengths are the unstrained crystal's, and the bare levels the strained film's.", "bare_work_function_eV": 5.06}, "fit": "7 cells of Bi₄Se₃(0001) on 8 of NbRu(101), with [10-10] along [1-2-1], in 110.8 Å² and 145 atoms; the film is strained by +3.0% and −2.9% in the plane and +0.3% along its normal", "values": {"work_of_separation_J_per_m2": 2.33, "shortest_distance_across_A": 2.44, "contact_potential_eV": 0.57}, "standard_errors": {}, "definitions": {"work_of_separation_J_per_m2": "The energy to part the interface into two relaxed slabs, with the film still strained.", "shortest_distance_across_A": "The shortest distance between an atom of the substrate and one of the film.", "contact_potential_eV": "The film's work function less the substrate's, on the bare faces that join."}, "search": ["the learned potential PET-MAD, with D3's dispersion, relaxed 32 placings of 2 pairs of endings, and has a work of separation of 2.50 J/m² for this one", "NbRu ends, before relaxing and in one cell of its face, in NbRu, NbRu at 2.3 Å", "Bi₄Se₃ ends, before relaxing and in one cell of its face, in Se, Bi at 1.5 Å"], "other_endings": ["in the same DFT with Bi₄Se₃ ending in Bi, Bi at 1.7 Å, which ranks 0.70 J/m² behind: contact potential −0.03 eV and work of separation 1.62 J/m² (its joined cell's furthest atom, of Bi, moved 2.26 Å; less sure, for a rearranged joined cell)"], "bonding": "shortest distance across 2.44 Å (Se–Ru, the film's atom first); contacts within 1.17 times their covalent radii and 0.7 Å of both atoms' shortest: Se–Ru 7.2 per nm² at 2.44–3.10 Å, Se–Nb 12.6 per nm² at 2.54–2.93 Å, Bi–Ru 1.8 per nm² at 2.87–3.05 Å, Bi–Nb 4.5 per nm² at 2.97–3.09 Å", "structure": {"cell_A": [[6.077, 4.559, 0.0], [-6.077, 13.677, 0.0], [0.0, 0.0, 38.4]], "symbols": "Nb Ru Nb Ru Nb Ru Nb Ru Nb Ru Nb Ru Nb Ru Nb Ru Nb Ru Nb Ru Nb Ru Nb Ru Nb Ru Nb Ru Nb Ru Nb Ru Nb Ru Nb Ru Nb Ru Nb Ru Nb Ru Nb Ru Nb Ru Nb Ru Nb Ru Nb Ru Nb Ru Nb Ru Nb Ru Nb Ru Nb Ru Nb Ru Nb Ru Nb Ru Nb Ru Nb Ru Nb Ru Nb Ru Nb Ru Nb Ru Nb Ru Nb Ru Nb Ru Nb Ru Nb Ru Nb Ru Nb Ru Nb Ru Bi Bi Se Bi Se Bi Se Bi Bi Se Bi Se Bi Se Bi Bi Se Bi Se Bi Se Bi Bi Se Bi Se Bi Se Bi Bi Se Bi Se Bi Se Bi Bi Se Bi Se Bi Se Bi Bi Se Bi Se Bi Se", "substrate_atoms": 96, "positions_from_the_learned_potential_A": [[-3.04, 12.22, 6.69], [-1.51, 9.95, 6.92], [-3.04, 9.94, 9.0], [-1.52, 12.23, 8.91], [-3.04, 12.16, 11.24], [-1.52, 9.88, 11.24], [-3.29, 9.69, 13.52], [-1.53, 11.79, 13.58], [-3.1, 11.78, 15.74], [-1.53, 9.47, 15.72], [-3.02, 9.45, 18.18], [-1.55, 11.56, 17.8], [3.04, 3.11, 6.69], [-1.51, 14.51, 6.92], [-3.04, 14.5, 9.0], [-1.52, 16.79, 8.91], [3.04, 3.04, 11.24], [-1.52, 14.44, 11.24], [-2.79, 14.23, 13.53], [-1.53, 16.73, 13.38], [3.11, 2.63, 15.73], [-1.53, 13.94, 15.98], [-3.01, 14.07, 18.35], [-1.44, 16.29, 17.81], [0.0, 3.11, 6.69], [-4.55, 14.51, 6.92], [0.0, 0.82, 9.0], [1.52, 3.11, 8.91], [0.0, 3.04, 11.24], [-4.56, 14.44, 11.24], [-0.0, 0.57, 13.52], [1.54, 2.65, 13.6], [-0.02, 2.63, 15.81], [-4.55, 14.06, 15.79], [0.07, 0.24, 18.16], [1.56, 2.54, 17.78], [0.0, 7.66, 6.69], [1.53, 5.39, 6.92], [0.0, 5.38, 9.0], [1.52, 7.67, 8.91], [-0.0, 7.6, 11.24], [1.52, 5.32, 11.24], [0.0, 5.07, 13.53], [1.54, 7.6, 13.36], [0.01, 7.09, 15.57], [1.52, 4.79, 15.94], [-0.02, 4.87, 18.17], [1.49, 7.29, 17.75], [0.0, 12.22, 6.69], [1.53, 9.95, 6.92], [0.0, 9.94, 9.0], [1.52, 12.23, 8.91], [0.0, 12.16, 11.24], [1.52, 9.88, 11.24], [-0.0, 9.69, 13.51], [1.54, 11.78, 13.59], [0.0, 11.78, 15.82], [1.52, 9.5, 15.73], [-0.02, 9.41, 18.13], [1.55, 11.75, 17.82], [0.0, 16.78, 6.69], [1.53, 14.51, 6.92], [0.0, 14.5, 9.0], [-4.56, 12.23, 8.91], [-0.0, 16.72, 11.24], [1.52, 14.44, 11.24], [-0.01, 14.22, 13.54], [-4.54, 12.17, 13.36], [0.01, 16.22, 15.62], [1.53, 13.92, 15.89], [0.09, 14.06, 18.23], [-4.54, 11.72, 17.73], [3.04, 7.66, 6.69], [4.56, 5.39, 6.92], [3.04, 5.38, 9.0], [4.56, 7.67, 8.91], [3.04, 7.6, 11.24], [4.56, 5.32, 11.24], [2.79, 5.11, 13.54], [4.53, 7.2, 13.59], [2.96, 7.15, 15.76], [4.54, 4.92, 15.82], [2.99, 4.81, 18.31], [4.54, 7.17, 17.92], [-3.04, 7.66, 6.69], [-1.51, 5.39, 6.92], [3.04, 9.94, 9.0], [-1.52, 7.67, 8.91], [-3.04, 7.6, 11.24], [-1.52, 5.32, 11.24], [3.29, 9.67, 13.52], [-1.54, 7.6, 13.35], [-2.97, 7.18, 15.75], [-1.54, 4.75, 15.87], [3.01, 9.4, 18.18], [-1.47, 6.99, 17.73], [-1.15, 3.25, 31.71], [-2.62, 15.13, 29.96], [1.11, 2.24, 27.37], [-1.23, 3.04, 25.87], [5.1, 5.17, 23.98], [1.09, 2.07, 22.32], [4.67, 5.76, 20.01], [0.58, 7.16, 31.71], [5.2, 5.36, 29.96], [2.85, 6.14, 27.37], [0.51, 6.95, 25.87], [0.92, 4.61, 23.93], [2.89, 6.23, 22.53], [1.34, 6.1, 19.93], [-2.02, 10.41, 31.71], [2.59, 8.62, 29.96], [0.24, 9.4, 27.37], [-2.09, 10.21, 25.87], [-1.74, 7.79, 24.14], [-0.38, 9.46, 22.4], [-1.5, 8.2, 19.91], [2.32, 11.06, 31.71], [0.85, 4.71, 29.96], [-1.49, 5.49, 27.37], [2.25, 10.86, 25.87], [2.51, 8.42, 24.1], [-1.48, 4.04, 20.58], [1.46, 10.4, 20.0], [-4.62, 13.67, 31.71], [-0.01, 11.88, 29.96], [-2.36, 12.66, 27.37], [-4.7, 13.46, 25.87], [-4.46, 11.02, 24.25], [-2.77, 11.37, 22.04], [-4.59, 13.45, 20.39], [-0.28, 14.32, 31.71], [-1.75, 7.97, 29.96], [1.98, 13.31, 27.37], [-0.36, 14.11, 25.87], [0.0, 11.66, 24.17], [1.64, 13.67, 20.84], [-1.38, 12.78, 19.92], [3.19, 3.9, 31.71], [-4.35, 11.23, 29.96], [-0.62, 16.56, 27.37], [3.12, 3.69, 25.87], [-2.86, 14.95, 23.94], [-0.41, 16.01, 20.54], [2.7, 2.72, 19.96]], "relaxed_positions_A": [[-3.04, 12.22, 6.69], [-1.51, 9.95, 6.92], [-3.04, 9.94, 9.0], [-1.52, 12.23, 8.91], [-3.04, 12.16, 11.24], [-1.52, 9.88, 11.24], [-3.3, 9.6, 13.55], [-1.52, 11.72, 13.6], [-3.1, 11.67, 15.75], [-1.52, 9.39, 15.73], [-3.01, 9.32, 18.21], [-1.55, 11.42, 17.83], [3.04, 3.11, 6.69], [-1.51, 14.51, 6.92], [-3.04, 14.5, 9.0], [-1.52, 16.79, 8.91], [3.04, 3.04, 11.24], [-1.52, 14.44, 11.24], [-2.74, 14.13, 13.54], [-1.54, 16.64, 13.35], [3.13, 2.53, 15.68], [-1.5, 13.82, 15.97], [-2.92, 14.03, 18.26], [-1.42, 16.21, 17.77], [0.0, 3.11, 6.69], [-4.55, 14.51, 6.92], [0.0, 0.82, 9.0], [1.52, 3.11, 8.91], [0.0, 3.04, 11.24], [-4.56, 14.44, 11.24], [0.0, 0.51, 13.52], [1.54, 2.59, 13.59], [-0.02, 2.54, 15.79], [-4.53, 13.97, 15.76], [0.04, 0.18, 18.04], [1.59, 2.42, 17.8], [0.0, 7.66, 6.69], [1.53, 5.39, 6.92], [0.0, 5.38, 9.0], [1.52, 7.67, 8.91], [0.0, 7.6, 11.24], [1.52, 5.32, 11.24], [0.01, 5.01, 13.51], [1.54, 7.53, 13.35], [0.02, 6.95, 15.6], [1.53, 4.68, 15.96], [0.0, 4.75, 18.19], [1.51, 7.22, 17.8], [0.0, 12.22, 6.69], [1.53, 9.95, 6.92], [0.0, 9.94, 9.0], [1.52, 12.23, 8.91], [0.0, 12.16, 11.24], [1.52, 9.88, 11.24], [0.01, 9.63, 13.54], [1.56, 11.71, 13.62], [0.02, 11.67, 15.84], [1.54, 9.41, 15.77], [-0.04, 9.3, 18.14], [1.57, 11.71, 17.84], [0.0, 16.78, 6.69], [1.53, 14.51, 6.92], [0.0, 14.5, 9.0], [-4.56, 12.23, 8.91], [0.0, 16.72, 11.24], [1.52, 14.44, 11.24], [0.01, 14.12, 13.51], [-4.54, 12.09, 13.33], [0.02, 16.1, 15.58], [1.54, 13.85, 15.88], [0.12, 13.91, 18.24], [-4.53, 11.54, 17.77], [3.04, 7.66, 6.69], [4.56, 5.39, 6.92], [3.04, 5.38, 9.0], [4.56, 7.67, 8.91], [3.04, 7.6, 11.24], [4.56, 5.32, 11.24], [2.76, 5.07, 13.55], [4.53, 7.15, 13.6], [2.96, 7.05, 15.8], [4.55, 4.84, 15.79], [3.05, 4.66, 18.32], [4.58, 7.09, 17.93], [-3.04, 7.66, 6.69], [-1.51, 5.39, 6.92], [3.04, 9.94, 9.0], [-1.52, 7.67, 8.91], [-3.04, 7.6, 11.24], [-1.52, 5.32, 11.24], [3.32, 9.59, 13.57], [-1.52, 7.52, 13.34], [-2.92, 7.09, 15.78], [-1.52, 4.66, 15.9], [2.99, 9.29, 18.21], [-1.45, 6.81, 17.82], [-1.27, 3.37, 31.79], [-2.74, 15.26, 30.04], [0.99, 2.36, 27.45], [-1.35, 3.16, 25.95], [5.0, 5.3, 24.03], [0.93, 2.34, 22.53], [4.8, 5.62, 20.04], [0.46, 7.28, 31.79], [5.08, 5.49, 30.04], [2.73, 6.26, 27.45], [0.39, 7.07, 25.95], [0.77, 4.71, 23.98], [2.94, 6.49, 22.51], [1.42, 5.95, 19.93], [-2.14, 10.53, 31.79], [2.47, 8.74, 30.04], [0.12, 9.52, 27.45], [-2.21, 10.33, 25.95], [-1.85, 7.92, 24.18], [-0.46, 9.61, 22.51], [-1.44, 8.09, 19.95], [2.2, 11.18, 31.79], [0.73, 4.83, 30.04], [-1.61, 5.61, 27.45], [2.13, 10.98, 25.95], [2.37, 8.57, 24.18], [-1.53, 3.96, 20.62], [1.44, 10.38, 19.98], [-4.74, 13.79, 31.79], [-0.13, 12.0, 30.04], [-2.48, 12.78, 27.45], [-4.82, 13.58, 25.95], [-4.6, 11.14, 24.31], [-2.88, 11.46, 22.15], [-4.57, 12.94, 19.94], [-0.4, 14.44, 31.79], [-1.87, 8.09, 30.04], [1.86, 13.43, 27.45], [-0.48, 14.24, 25.95], [-0.1, 11.79, 24.22], [1.67, 13.66, 20.91], [-1.36, 12.65, 19.92], [3.07, 4.02, 31.79], [-4.47, 11.35, 30.04], [-0.74, 16.69, 27.45], [2.99, 3.81, 25.95], [-2.98, 15.08, 24.05], [-0.64, 15.84, 20.51], [2.56, 2.59, 20.05]], "largest_force_eV_per_A": 0.058}, "notes_on_the_results": {"known_limit": "The crystals have begun to react or mix, which the values include, where atoms have lost at least half of their shortest bonds to their own crystal and are bonded to the other: 2 Bi of Bi₄Se₃ (from Se to Nb).", "warnings": ["The joined cell has rearranged, moving an atom of Se in Bi₄Se₃ by 2.5 Å, and another search could end elsewhere.", "In the joined cell, through much of the slab of Bi₄Se₃, some distances between neighbours have changed by about 0.4 Å beyond any strain, so it may no longer have the structure that is named."]}, "run_times": ["structure search with the learned potential PET-MAD and D3 (145 atoms): 409 s on 16 vCPUs (AMD EPYC).", "r²SCAN+rVV10 relaxation of a slab in our DFT code, 5 runs (49 to 145 atoms): 25 to 982 s each on 16 vCPUs (AMD EPYC, Intel Xeon).", "r²SCAN+rVV10 single point of a slab in our DFT code, 5 runs (49 to 145 atoms): 18 to 537 s each on 16 vCPUs (AMD EPYC, Intel Xeon)."]}